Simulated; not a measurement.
{"formula": "Ca3P2", "space_group": "P-3m1", "property": "refractive index and optical absorption", "method": {"name": "r²SCAN+rVV10 by independent particles, moved to HSE06's gap, without excitons, local fields, phonons or spin–orbit coupling", "program": "dft", "known_error": "In our tests on 54 crystals with direct gaps over 1.2 eV, it missed the refractive index measured below the gap by 3% on average, while Abbe numbers were about a quarter too high, and absorption near the edge was often only half the measured."}, "notes": ["The onsets share the error of HSE06's gap. In our tests on 150 semiconductors to which it gave 1 to 4 eV, HSE06 missed the measured gap by 0.3 eV on average, and was up to about 1 eV too narrow in ionic ones.", "The remaining notes are on the crystal's structure and ground state.", "The gap in r²SCAN+rVV10 is typically 20 to 30% too narrow, by our tests."], "caution": "The crystal's structure or ground state is in some doubt; see the notes after the results.", "values": {"refractive_index_at_long_wavelengths": 2.62, "electronic_permittivity": 6.88, "refractive_index_at_589_nm": 3.01, "refractive_index_at_589_nm_by_polarisation": {"across c": 2.99, "along c": 3.05}, "birefringence_at_long_wavelengths": 0.035, "birefringence_at_589_nm": 0.057, "abbe_number": null, "onset_of_direct_absorption_at_1_per_μm_eV": 2.66, "onset_above_band_gap_eV": 0.71, "onset_of_direct_absorption_at_10_per_μm_eV": 2.73, "direct_absorption_at_589_nm_per_μm": 0, "efficiency_of_an_ideal_solar_cell_0.5_μm_thick_by_direct_absorption_percent": 6.7}, "structure": {"cell": {"a": 4.674, "c": 6.906}, "sites": [["Ca", "1a", 0, 0, 0], ["Ca", "2d", "1/3", "2/3", 0.3379], ["P", "2d", "1/3", "2/3", 0.7716]], "relaxed_in": "r²SCAN+rVV10", "starting_structure": "a calculated one from the Open Quantum Materials Database"}, "ground_state": {"method": "r²SCAN+rVV10", "program": "dft", "energy_above_hull_meV_per_atom": 12, "magnetic_order": "none"}, "notes_on_the_results": {"notes": ["Every transition is moved up by 0.20 eV, which makes the least direct gap 2.63 eV, as in HSE06. The band gap in HSE06 is 1.95 eV, and without phonons nothing is absorbed between the two.", "The transition across r²SCAN+rVV10's least direct gap, at Γ, is allowed: its Kane energy 2|p|²/m is 1.28 eV, as a mean over polarisations (1.9 across c and 0.00 along c). That is summed over the 2 transitions within about 0.03 eV of the lowest. Another strong transition lies only 0.05 eV higher, and isn't counted.", "The polarisations' onsets lie close together: their spread, from where one reaches 1 per μm to where all do, is 0.05 eV.", "Up to 10 eV, the mean ε₂, smoothed by 0.1 eV, has peaks of 11 at 3.5 eV and 8.7 at 5.3 eV.", "The mean index rises by 0.5624 from 656 to 486 nm, for an Abbe number of 3.6, which doesn't count, since the crystal absorbs at or near those wavelengths.", "Sunlight (AM1.5G) offers 15.7 mA/cm² above the band gap of 1.95 eV, of which a film 500 nm thick on a mirror, with no reflection at its front, absorbs 4.5 by direct transitions. With only the radiative loss of a perfect absorber with that gap, a film's efficiency would be 6.7%. With so indirect a gap a real film also absorbs with a phonon's help, as silicon does, and could be far more efficient.", "The remaining notes are on the crystal's structure and ground state.", "The crystal lies 12 meV per atom above another structure of this formula, one from OQMD in space group C2/m."]}, "run_times": {"this_property": ["HSE06 single point with band energies (5 atoms, 100 k-points, bands at 5 k-points): 11 s on 16 vCPUs (AMD EPYC).", "r²SCAN+rVV10 single point with independent-particle optics (5 atoms, 144 k-points, 60 bands, k·p interpolation between the k-points): 32 s on 4 vCPUs (AMD EPYC).", "r²SCAN+rVV10 single point with independent-particle optics (5 atoms, 144 k-points, 1 k-point for the optics, 25 empty bands): 9 s on 4 vCPUs (AMD EPYC).", "Together these used 5.7 vCPU-minutes."]}}